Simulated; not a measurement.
{"formula": "Y3Ag3ZrSe8", "space_group": "R-3m", "property": "lattice thermal conductivity", "of": {"temperature_K": 300}, "method": {"name": "harmonic phonons by finite displacements in r²SCAN+rVV10", "program": "Our DFT code for the forces and phonopy 4.13 for the interpolation, with our own scripts for the force constants and sums", "known_error": "In our tests of r²SCAN, 11 of 136 crystals with a measured structure had an imaginary mode, and in 7 crystals whose lowest mode was at 20i to 73i cm⁻¹, VASP's lay within 9 cm⁻¹ of it."}, "notes": ["The remaining notes are on the crystal's structure and ground state.", "r²SCAN+rVV10 puts Cu's and Ag's filled d levels too high, so such a compound's gap is typically 0.6 to 1.1 eV too narrow, and can close."], "structure": {"cell": {"a": 8.147, "c": 19.475}, "sites": [["Ag", "9d", 0.5, 0, 0.5], ["Y", "9e", 0.5, 0, 0], ["Zr", "3a", 0, 0, 0], ["Se", "6c", 0, 0, 0.2505], ["Se", "18h", 0.1597, 0.8403, 0.0792]], "relaxed_in": "r²SCAN+rVV10", "starting_structure": "a calculated one from the Alexandria database"}, "values": {"conductivity_W_per_m_K": null}, "ground_state": {"method": "r²SCAN+rVV10", "program": "our DFT code", "energy_above_hull_meV_per_atom": 49, "magnetic_order": "none"}, "notes_on_the_results": {"notes": ["No conductivity was calculated, since the Boltzmann equation needs every phonon to be real.", "There are imaginary modes at 1 of the 4 wavevectors that were calculated. The lowest calculated mode is 23i cm⁻¹ at Γ. It has 59% of its kinetic energy on Ag, 21% on Se and 20% on Y, and moves the atoms mostly along c. Ag moves furthest. So the crystal would probably distort at 0 K, unless zero-point motion prevents it. Heat can make such a structure stable, which harmonic phonons can't show."]}, "run_times": {"this_property": ["Our DFT code, r²SCAN+rVV10 single point (15 atoms, 4×4×4 k-mesh): 16 s on 4 vCPUs (AMD EPYC).", "Our DFT code, r²SCAN+rVV10 single point, 49 runs: from 11 s (15 atoms, 4×4×4 k-mesh) to 56 s (30 atoms, 32 k-points) on 16 vCPUs, summing to 26 min.", "Our DFT code, r²SCAN DFPT permittivity and Born charges with their ground state (15 atoms, 4×4×4 k-mesh, further k-points of its own for the field's response): 72 s on 16 vCPUs (AMD EPYC).", "phonopy, phonon spectrum and thermal properties from given force constants (15 atoms): 3 s on 4 vCPUs (AMD EPYC).", "phonopy, phonon density of states from given force constants (15 atoms): 2 s on 4 vCPUs (AMD EPYC).", "Together these used 7.2 vCPU-hours."]}}